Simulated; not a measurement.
{"formula": "Nb3Te4S2", "space_group": "C2/m", "property": "one free layer's structure and bands, and the energy to peel it off the crystal", "method": {"name": "r²SCAN+rVV10", "program": "dft", "known_error": "Layers with moments or a Hubbard U are all but untested against measurement, and in our tests of r²SCAN+rVV10 on others its exfoliation energies lay within the wide scatter of measurements for three crystals and 35% under the one measurement for a fourth, and of gapless layers only graphene has been compared, whose work function it put 0.3 eV too low."}, "notes": ["The layer's values leave out spin–orbit coupling.", "r²SCAN can give a metal moments that the real one lacks, so the layer's may be false, and so may the bands that it has with them.", "The shortest contact between the crystal's layers is Te–Te.", "The layer was relaxed with about 14 Å of vacuum between its images, keeping its symmetry, and wasn't tested for distortions or unstable vibrations. Its cell is converged to about 0.3% by its stress, with any steps made between relaxations in fixed cells.", "The space group and the ground state are the bulk crystal's, as are the sizes of the errors in the later notes, though their warnings about the method hold for the layer too."], "caution": "Some of these results are doubtful; see the notes after them.", "values": {"exfoliation_energy_meV_per_Å2": 23.9, "exfoliation_energy_meV_per_atom": 90, "layer_band_gap_eV": 0.0, "layer_states_at_fermi_level_per_eV_per_atom": 0.37, "layer_work_function_eV": 5.16, "layer_magnetic_order": "ferromagnetic", "layer_net_moment_μB_per_formula_unit": 0.5, "layer_thickness_between_outermost_nuclei_Å": 4.0, "layer_strain_when_freed_percent": {"least": -1.1, "greatest": -0.2}, "layer_spacing_in_the_crystal_Å": 6.58, "shortest_contact_between_layers_Å": 3.47}, "structure": {"free_layer": {"layer_group_in_its_standard_setting": "c2/m11", "cell": {"a": 3.558, "b": 9.579, "gamma": 100.7}, "columns": ["element", "x", "y", "height_Å", "moment_within_its_sphere_μB"], "atoms": [["Nb", 0.3575, 0.715, -0.047, 0.06], ["Nb", 0.0, 0.0, 0.0, 0.18], ["Nb", 0.6425, 0.2849, 0.047, 0.06], ["Te", 0.5484, 0.0968, -2.001, 0.0], ["Te", 0.227, 0.4541, -1.598, 0.0], ["Te", 0.773, 0.546, 1.598, 0.0], ["Te", 0.4516, 0.9032, 2.001, 0.0], ["S", 0.8912, 0.7824, -1.516, 0.0], ["S", 0.1088, 0.2176, 1.516, 0.0]], "relaxed_in": "r²SCAN+rVV10"}, "bulk_crystal": {"cell": {"a": 14.534, "b": 3.596, "c": 9.136, "beta": 110.88}, "sites": [["Nb", "2a", 0, 0, 0], ["Nb", "4i", 0.3625, 0, 0.7169], ["Te", "4i", 0.3042, 0, 0.376], ["Te", "4i", 0.3535, 0, 0.0059], ["S", "4i", 0.0303, 0, 0.2947]], "relaxed_in": "r²SCAN+rVV10", "starting_structure": "a calculated one, made by putting other elements into a structure from the Materials Project or the Crystallography Open Database and relaxing it with the learned potential PET-OMat"}}, "ground_state": {"method": "r²SCAN+rVV10", "program": "dft", "energy_above_hull_meV_per_atom": 58, "magnetic_order": "none"}, "notes_on_the_results": {"notes": ["Unlike the crystal, the free layer has moments, from a start with parallel spins, which alone was tried."]}, "run_times": {"this_property": ["r²SCAN+rVV10 single point, 14 runs (9 atoms): from 12 s (96 k-points, cell with vacuum) to 37 s (960 k-points) on 16 vCPUs (AMD EPYC), summing to 6.3 min.", "r²SCAN+rVV10 relaxation in a fixed cell, 4 runs (9 atoms, 96 k-points, spin-polarised, cell with vacuum, 5 steps): 40 to 47 s each on 16 vCPUs (AMD EPYC), summing to 2.9 min.", "r²SCAN+rVV10 single point with band energies, 2 runs (9 atoms, 96 k-points, spin-polarised, cell with vacuum): 39 s (bands at 123 k-points) and 49 s (bands at 68 k-points) on 16 vCPUs (AMD EPYC).", "Together these used 2.8 vCPU-hours."]}}